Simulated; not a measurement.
{"formula": "NiRhCuSb", "space_group": "F-43m", "property": "Bader charges", "method": {"name": "r²SCAN, with Bader's analysis of the density", "program": "our DFT code", "known_error": "In our tests on over 100 crystals, our DFT code's and VASP's mean charges of an element differed by 0.01 e in the median, and by about 0.3 e at most, in perchlorates, where our DFT code's match a calculation with all the electrons."}, "notes": ["A Bader charge is not an oxidation state: in a salt it's usually smaller, and in an alloy it also counts how the atoms share the space.", "Our own script averages the atoms' charges, and gives any maximum of the density on a bond between two like atoms of a non-metal or metalloid to those atoms.", "Electrons between the atoms, as in an electride, count as an atom's unless the density has a maximum there.", "The values leave out spin–orbit coupling."], "structure": {"cell": {"a": 6.066}, "sites": [["Ni", "4a", 0, 0, 0], ["Rh", "4b", 0.5, 0.5, 0.5], ["Cu", "4c", 0.25, 0.25, 0.25], ["Sb", "4d", 0.75, 0.75, 0.75]], "relaxed_in": "r²SCAN", "starting_structure": "a calculated one from the Alexandria database"}, "values": {"mean_charges_e": {"Ni": -0.03, "Rh": -0.57, "Cu": 0.19, "Sb": 0.42}, "mean_basin_volumes_Å3": {"Ni": 11.8, "Rh": 16.1, "Cu": 11.2, "Sb": 16.8}}, "ground_state": {"method": "r²SCAN", "program": "our DFT code", "energy_above_hull_meV_per_atom": 126, "magnetic_order": "none"}, "run_times": {"this_property": ["Our DFT code, r²SCAN single point with Bader charges (4 atoms, 16×16×16 k-mesh): 12 s on 4 vCPUs (AMD EPYC)."]}}